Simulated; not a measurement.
{"material": "RuAl(110) on WC-ended W₂C(110) (ζ-Fe₂N structure)", "family": "metal films on conducting carbides and nitrides", "design": {"metal": "RuAl(110)", "substrate": "W2C(110):WC"}, "interface": "RuAl(110) on WC-ended W₂C(110) (ζ-Fe₂N structure)", "metal_structure": "caesium chloride", "model": "A clean film on a clean face, at 0 K. It is strained to a common cell with at least six of its atoms to a layer, and never to a smaller one or a multiple of that, even where the two lattices match, so it usually meets the face at many different sites. The work of adhesion is the work to part them, or twice the metal's surface energy if that is less. The contact angle follows from it by the Young–Dupré equation.", "method": "r²SCAN+rVV10 with PAW at 450 eV, in the DFT code. The learned potential PET-MAD searched for the face's reconstruction and the film's placing, and DFT relaxed the lowest that it found, with the ceramic's lower half held and the film's outer layers rigid. There is no dipole correction. Each material's crystal and surface energy, and an insulator's band edges, were calculated once beforehand, and aren't among this design's timed runs.", "check_against_measurements": {"summary": "The work of adhesion was compared with published wetting, mostly read at second hand (Samsonov 1980, Xiao 1996, Nicholas 1998, Frage 2002, and others). Nearly all is of liquid drops, whose works were divided by 0.78, the median ratio of the liquids' measured tensions to the calculated surface energies. Only six pairs on these crystals were scored, too few for a verdict. Changes between Ag, Cu, Co and Ni on TiN were 0.89 J/m² off, against 1.68 for predicting none. The one change of substrate was 2.7 J/m² off, against a single doubtful angle for Co on ZrN, so the least change is supported only for a change of metal. On TiN and TiC, Ag, Cu, Co and Sn came out 0.5 to 1.2 J/m² too high. Pairs that reacted in the laboratory or were disputed were left out, though some are allowed here, such as Co on TiC. The angle was not scored, and the height is unchecked. Those six are all on the rock salt structure. Two that were found later, Cu on Mo₂C and Ag on Ti₂SnC, were missed by 0.1 and 0.2 J/m². The second was calculated to wet fully, so its value is just twice silver's surface energy. The other structures are unchecked, as are films of Sb, Bi and compounds.", "properties": {"work of adhesion": {"bar": "missed, with an error in a change of 1.30 J/m² where at most 0.45 was allowed, on 4 independent changes where 8 were needed", "least_change_taken_as_resolved": "1.5 J/m²"}}}, "known_limit": "The work to part is the strained film's, while the metal's surface energy is the unstrained one. The contact angle, the cap on the work of adhesion and any interface energy therefore mix the two, and may be biased where the strain changes the film's area by over 5%, as it does in this cell. The size of that bias wasn't calculated.", "warnings": ["This face's ending names its highest atoms, or an ionic crystal's highest cation, which needn't make up its whole outer plane.", "The film is perfectly ordered, and none of its elements is let gather at a face. Its contact angle is only formal."], "work_of_adhesion_J_per_m2": 4.45, "work_to_part_J_per_m2": 4.45, "work_to_part_before_sides_relax_J_per_m2": 5.76, "work_to_part_by_PET_MAD_J_per_m2": 3.87, "contact_angle_degrees": 50, "metal_surface_energy_J_per_m2": 2.7, "ceramic_surface_energy_mean_of_both_faces_J_per_m2": 3.34, "first_layer_above_highest_ceramic_atom_angstrom": 1.46, "first_layer_to_nearest_ceramic_atom": {"Al–W": {"least_angstrom": 2.52, "mean_angstrom": 2.69}, "Al–C": {"least_angstrom": 2.05, "mean_angstrom": 2.56}, "Ru–W": {"least_angstrom": 2.42, "mean_angstrom": 2.65}, "Ru–C": {"least_angstrom": 2.09, "mean_angstrom": 2.16}}, "in_the_top_angstrom_of_a_cell_of_the_bare_face": "2 C and 2 W", "area_angstrom2": 39.9, "film_principal_strains": [0.053, 0.0075], "angle_as_laid_between_film_shortest_in_plane_bond_and_face_shortest_repeat_degrees": 0.0, "k_mesh": [5, 3, 1], "crystals": ["W₂C is indexed in Pbcn, with a = 4.710 Å, b = 6.064 Å, c = 5.195 Å, as DFT relaxed it. It started from the Materials Project's entry mp-2034, which PET-MAD relaxed first.", "RuAl is indexed in Pm-3m, with a = 2.977 Å, as DFT relaxed it. It started from the Crystallography Open Database's entry 1527371, which PET-MAD relaxed first."], "structure_relaxed_by_PET_MAD": {"cell_angstrom": [[0.0, 5.195, 0.0], [-7.679, 0.0, 0.0], [0.0, 0.0, 29.223]], "elements": ["W", "W", "C", "C", "C", "C", "W", "W", "W", "W", "W", "W", "W", "W", "C", "C", "C", "C", "W", "W", "W", "W", "W", "W", "W", "W", "C", "C", "C", "C", "W", "W", "W", "W", "W", "W", "Al", "Al", "Al", "Ru", "Ru", "Ru", "Al", "Al", "Al", "Ru", "Ru", "Ru", "Al", "Al", "Al", "Ru", "Ru", "Ru", "Al", "Al", "Al", "Ru", "Ru", "Ru"], "positions_angstrom": [[-4.642, 2.018, 5.8], [-0.802, 0.579, 5.801], [-6.541, 1.214, 5.5], [-2.702, 1.382, 5.501], [-4.028, 3.89, 6.342], [-0.188, 3.902, 6.342], [-5.946, 4.73, 6.638], [-2.106, 3.062, 6.638], [-3.294, 0.368, 7.41], [-7.132, 2.228, 7.411], [-4.407, 3.017, 8.35], [-0.568, 4.775, 8.35], [-5.637, 0.405, 9.237], [-1.797, 2.193, 9.237], [-3.704, 1.272, 9.292], [-7.544, 1.325, 9.292], [-1.036, 3.896, 10.202], [-4.876, 3.896, 10.202], [-2.965, 4.774, 10.249], [-6.804, 3.019, 10.249], [-0.281, 0.412, 11.187], [-4.136, 2.174, 11.166], [-1.541, 3.046, 12.089], [-5.394, 4.736, 12.077], [-2.699, 0.403, 12.948], [-6.536, 2.187, 12.981], [-0.788, 1.319, 13.008], [-4.633, 1.267, 12.995], [-4.256, 3.767, 15.76], [-0.458, 3.892, 15.961], [-7.696, 4.817, 13.983], [-3.774, 2.992, 13.899], [-5.117, 0.362, 14.824], [-1.22, 2.249, 14.861], [-6.191, 3.005, 15.411], [-2.428, 4.9, 15.463], [-9.627, 6.445, 17.618], [-7.199, 8.077, 17.722], [-12.266, 9.936, 17.544], [-9.608, 8.97, 17.568], [-7.158, 5.543, 16.848], [-12.08, 7.306, 17.188], [-10.978, 8.067, 19.583], [-8.347, 9.839, 19.601], [-13.459, 6.375, 19.515], [-8.349, 7.191, 19.605], [-13.481, 8.977, 19.506], [-10.949, 5.484, 19.535], [-9.646, 6.348, 21.618], [-7.087, 8.08, 21.618], [-12.206, 9.812, 21.618], [-9.646, 8.946, 21.618], [-7.087, 5.483, 21.618], [-12.206, 7.214, 21.618], [-10.926, 8.08, 23.723], [-8.366, 9.812, 23.723], [-13.486, 6.348, 23.723], [-8.366, 7.214, 23.723], [-13.486, 8.946, 23.723], [-10.926, 5.483, 23.723]]}, "structure_relaxed_by_DFT": {"cell_angstrom": [[0.0, 5.195, 0.0], [-7.679, 0.0, 0.0], [0.0, 0.0, 29.223]], "elements": ["W", "W", "C", "C", "C", "C", "W", "W", "W", "W", "W", "W", "W", "W", "C", "C", "C", "C", "W", "W", "W", "W", "W", "W", "W", "W", "C", "C", "C", "C", "W", "W", "W", "W", "W", "W", "Al", "Al", "Al", "Ru", "Ru", "Ru", "Al", "Al", "Al", "Ru", "Ru", "Ru", "Al", "Al", "Al", "Ru", "Ru", "Ru", "Al", "Al", "Al", "Ru", "Ru", "Ru"], "positions_angstrom": [[-4.642, 2.018, 5.8], [-0.802, 0.579, 5.801], [-6.541, 1.214, 5.5], [-2.702, 1.382, 5.501], [-4.028, 3.89, 6.342], [-0.188, 3.902, 6.342], [-5.946, 4.73, 6.638], [-2.106, 3.062, 6.638], [-3.294, 0.368, 7.41], [-7.132, 2.228, 7.411], [-4.407, 3.017, 8.35], [-0.568, 4.775, 8.35], [-5.637, 0.405, 9.237], [-1.797, 2.193, 9.237], [-3.704, 1.272, 9.292], [-7.544, 1.325, 9.292], [-1.036, 3.896, 10.202], [-4.876, 3.896, 10.202], [-2.965, 4.774, 10.249], [-6.804, 3.019, 10.249], [-0.29, 0.421, 11.164], [-4.146, 2.171, 11.148], [-1.542, 3.082, 12.104], [-5.414, 4.741, 12.08], [-2.707, 0.432, 12.94], [-6.547, 2.194, 12.963], [-0.8, 1.321, 12.997], [-4.649, 1.285, 13.0], [-4.218, 3.726, 15.751], [-0.414, 3.896, 15.908], [-7.655, 4.77, 13.903], [-3.796, 3.064, 13.822], [-5.102, 0.364, 14.823], [-1.187, 2.229, 14.853], [-6.145, 2.967, 15.385], [-2.402, 4.879, 15.402], [-9.614, 6.419, 17.568], [-7.206, 8.044, 17.671], [-12.267, 9.913, 17.506], [-9.615, 8.95, 17.498], [-7.149, 5.544, 16.786], [-12.038, 7.268, 17.168], [-10.962, 8.043, 19.539], [-8.341, 9.802, 19.553], [-13.443, 6.356, 19.476], [-8.343, 7.166, 19.55], [-13.475, 8.947, 19.457], [-10.93, 5.457, 19.481], [-9.636, 6.324, 21.559], [-7.076, 8.056, 21.559], [-12.195, 9.787, 21.559], [-9.636, 8.921, 21.56], [-7.076, 5.458, 21.56], [-12.195, 7.19, 21.56], [-10.916, 8.056, 23.664], [-8.356, 9.787, 23.664], [-13.475, 6.324, 23.664], [-8.356, 7.19, 23.665], [-13.475, 8.921, 23.665], [-10.916, 5.458, 23.665]]}, "run_times": ["search of a film's placings with PET-MAD (60 atoms): 36 s on 16 vCPUs (AMD EPYC).", "r²SCAN+rVV10 relaxation of a slab, 5 runs (24 to 60 atoms): 43 to 253 s each on 16 vCPUs (AMD EPYC, Intel Xeon)."]}